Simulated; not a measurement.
{"formula": "ScZr", "space_group": "Pmmn", "property": "relaxed structure and formation energy", "method": {"name": "r²SCAN", "program": "dft", "known_error": "On alloys and other crystals with few anions or none in our tests, it missed measured formation enthalpies by 0.05 eV per atom and volumes by 1.5% on average. Its competing phases and elements may have used any of our builds. Put on one zero, their energies agreed within 0.13 meV per atom in nine of ten, but about one magnetic run in fifty ended in another state."}, "notes": ["A learned potential took the relaxation's first steps, and DFT finished it. No distortion of lower symmetry was looked for, except any that an order of spins or orbitals brings, so the crystal may be unstable against one.", "The hull is built from a list of measured and predicted phases of these elements, in the same method. Most of those were relaxed by a learned potential and then loosely by DFT, which in a few left the potential's cell as it was.", "In our tests the cohesive energies of 22 transition metals missed by 0.4 eV per atom on average, and a compound carries its elements' errors in proportion.", "The states at the Fermi level are averaged over about 0.1 eV.", "The formation energy is relative to hcp Sc (ferromagnetic in r²SCAN, unlike the real metal; the moments lower that metal by about 40 meV per Sc atom) and ω-Zr (lower in r²SCAN than its usual form)."], "structure": {"origin_choice": 2, "cell": {"a": 3.257, "b": 5.085, "c": 5.789}, "sites": [["Sc", "2a", 0.25, 0.25, 0.0932], ["Zr", "2b", 0.25, 0.75, 0.4194]], "relaxed_in": "r²SCAN", "before_relaxation": {"source": "a calculated one from the Open Quantum Materials Database", "space_group": "Pmmn", "origin_choice": 2, "cell": {"a": 3.228, "b": 5.083, "c": 5.695}, "sites": [["Sc", "2a", 0.25, 0.25, 0.0899], ["Zr", "2b", 0.25, 0.75, 0.42]]}}, "values": {"formation_energy_eV_per_atom": 0.009, "energy_above_hull_meV_per_atom": 20, "cohesive_energy_eV_per_atom": 4.85, "band_gap_eV": 0.0, "states_at_fermi_level_per_eV_per_atom": 1.35, "unenhanced_sommerfeld_coefficient_mJ_per_K2_per_mol_of_atoms": 3.17, "density_g_per_cm3": 4.72, "volume_Å3_per_atom": 23.97, "magnetic_order": "none", "dimensions_of_bonding": 3, "is_polar": false, "nearest_neighbours_Å": {"Zr–Zr": 3.16, "Sc–Zr": 3.17}, "neighbours": {"Sc": "6 Zr (2 at 3.17, 2 at 3.26 and 2 at 3.39 Å) and 6 Sc (4 at 3.21 and 2 at 3.26 Å) [anticuboctahedron]", "Zr": "6 Zr (4 at 3.16 and 2 at 3.26 Å) and 6 Sc (2 at 3.17, 2 at 3.26 and 2 at 3.39 Å) [anticuboctahedron]"}, "lowest_mixture_of_other_formulas": [{"formula": "ScZr8", "space_group": "P6/mmm", "share_of_atoms": 0.562, "formation_energy_eV_per_atom": -0.02, "structure_is_by_analogy": true}, {"formula": "Sc", "share_of_atoms": 0.438}], "energy_above_that_mixture_meV_per_atom": 20}, "notes_on_the_results": {"notes": ["Another structure of this formula, one from OQMD in space group C2/m, lies 6 meV per atom below the crystal. That structure has a formation energy of 0.003 eV per atom and 23.9 Å³ per atom, and is listed with 4 atoms in its primitive cell. On its own mesh of k-points, that structure's gap is zero in r²SCAN.", "No lower state came from starting with parallel or opposed spins."]}, "run_times": {"relaxation_and_ground_state": ["The learned potential PET-MAD, first guess at the structure, which DFT may not use (4 atoms): 18 s on 4 vCPUs (AMD EPYC).", "r²SCAN single point, 16 runs: from 6 s (4 atoms, 360 k-points, light settings) to 35 s (8 atoms, 180 k-points, spin-polarised, light settings) on 4 vCPUs (Intel Xeon), summing to 5.0 min.", "r²SCAN relaxation (4 atoms, 400 k-points, 5 steps): 16 s on 4 vCPUs (Intel Xeon).", "r²SCAN relaxation (4 atoms, 2,160 k-points, 5 steps): 19 s on 16 vCPUs (AMD EPYC).", "r²SCAN single point with band energies (4 atoms, 450 k-points, bands at 360 k-points): 15 s on 4 vCPUs (Intel Xeon).", "Together these used 28 vCPU-minutes."]}}